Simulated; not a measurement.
{"formula": "MgMnTe2", "space_group": "R3m", "property": "effective masses", "method": {"name": "r²SCAN+rVV10 without spin–orbit coupling or phonons, as the bare bands' conductivity masses, averaged over each edge's carriers at 300 K", "program": "The DFT code and BoltzTraP2 26.3.1", "known_error": "We have no test on magnets, whose masses depend strongly on the functional."}, "notes": ["A carrier's mass is the harmonic mean over directions.", "The distance to the next band is the least at one k-point, among the states within 0.1 eV of the edge.", "The masses are averaged over magnetic domains.", "Spin–orbit coupling on its heavy atoms can change the masses markedly.", "The moments are held in their order, which a real crystal may have lost at 300 K. Another order, even of nearly the same energy, can halve or double a heavy mass.", "The remaining notes are on the crystal's structure and ground state.", "A non-collinear magnetic order, of which none was calculated, may be lower.", "Without a U, the gap in r²SCAN+rVV10 of a compound with moments on an open d shell can be several times too narrow.", "With spin–orbit coupling a gap in r²SCAN+rVV10 is usually too narrow, so it needn't be nearer the real one than the gap without.", "r²SCAN+rVV10 can choose the wrong magnetic order, or give one to a crystal that really has none."], "caution": "The crystal's structure or ground state is in some doubt; see the notes after the results.", "structure": {"cell": {"a": 4.499, "c": 22.043}, "sites": [["Mg", "3a", 0, 0, 0], ["Mn", "3a", 0, 0, 0.4995], ["Te", "3a", 0, 0, 0.1267], ["Te", "3a", 0, 0, 0.6231]], "relaxed_in": "r²SCAN+rVV10", "starting_structure": "a calculated one from the Alexandria database"}, "values": {"electron_mass_mₑ": 2.1, "electron_masses_by_direction_mₑ": {"in the ab plane": 1.6, "along c": 7.2}, "electron_density_of_states_mass_mₑ": 4.6, "effective_density_of_conduction_states_at_300_K_per_cm3": 2.4e+20, "distance_to_the_next_conduction_band_of_its_spin_eV": 0.1, "hole_mass_mₑ": 0.93, "hole_masses_by_direction_mₑ": {"in the ab plane": 0.63, "along c": 20}, "hole_density_of_states_mass_mₑ": 4.1, "effective_density_of_valence_states_at_300_K_per_cm3": 2.1e+20, "distance_to_the_next_valence_band_of_its_spin_eV": 0.09}, "ground_state": {"method": "r²SCAN+rVV10", "program": "dft", "energy_above_hull_meV_per_atom": 23, "magnetic_order": "antiferromagnetic"}, "notes_on_the_results": {"notes": ["The magnetic cell is twice as large as the crystal's primitive cell. That folds the bands, so the next band can be the same one, brought from another wavevector.", "The remaining notes are on the crystal's structure and ground state.", "In its magnetic order, a distortion strains the crystal by up to 0.4%, which is averaged out in the structure that is given."]}, "run_times": {"this_property": ["r²SCAN+rVV10 single point with band energies, 6 runs (8 atoms, 160 k-points, spin-polarised): from 9 s (bands at 2 k-points) to 39 s (bands at 320 k-points) on 16 vCPUs (AMD EPYC), summing to 2.7 min.", "BoltzTraP2, band interpolation and Boltzmann transport (8 atoms, 14 bands, 561 irreducible k-points): 9 s on 4 vCPUs (Intel Xeon).", "Together these used 44 vCPU-minutes."]}}